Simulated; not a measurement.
{"formula": "Eu(SeO3)Cl", "space_group": "Pnma", "property": "Bader charges", "method": {"name": "r²SCAN, with Bader's analysis of the density", "program": "our DFT code", "known_error": "In our tests on over 100 crystals, our DFT code's and VASP's mean charges of an element differed by 0.01 e in the median, and by about 0.3 e at most, in perchlorates, where our DFT code's match a calculation with all the electrons."}, "notes": ["A Bader charge is not an oxidation state: in a salt it's usually smaller, and in an alloy it also counts how the atoms share the space.", "Our own script averages the atoms' charges, and gives any maximum of the density on a bond between two like atoms of a non-metal or metalloid to those atoms.", "The remaining notes are on the crystal's structure and ground state.", "r²SCAN puts Eu's filled 4f levels too high, which narrows the gap of a compound of divalent Eu or closes it, and its volume can be 5% too small. It also binds trivalent Eu too weakly, by about 0.6 eV for each Eu atom beyond its usual error, in our test against measurement.", "Beside the open 4f shell of trivalent Ce, Eu or Yb, the gap in r²SCAN usually opens at the 4f levels, and was 4 to 8 times too narrow in our tests on five oxides.", "r²SCAN can choose the wrong magnetic order, or give one to a crystal that really has none."], "caution": "The crystal's structure or ground state is in some doubt; see the notes after the results.", "values": {"mean_charges_e": {"Eu": 2.16, "Se": 2.13, "Cl": -0.73, "O": -1.19}, "mean_basin_volumes_Å3": {"Eu": 15.6, "Se": 16.6, "Cl": 34.6, "O": 16.5}}, "structure": {"cell": {"a": 7.311, "b": 7.104, "c": 8.96}, "sites": [["Eu", "4c", 0.1107, 0.25, 0.0402], ["Se", "4c", 0.2139, 0.25, 0.6345], ["Cl", "4c", 0.453, 0.25, 0.1794], ["O", "4c", 0.2567, 0.25, 0.8186], ["O", "8d", 0.1422, 0.5754, 0.0715]], "relaxed_in": "r²SCAN", "starting_structure": "a calculated one from the Materials Project"}, "ground_state": {"method": "r²SCAN", "program": "our DFT code", "energy_above_hull_meV_per_atom": 0, "magnetic_order": "antiferromagnetic", "kind_of_order_is_decided_in_this_method": false}, "notes_on_the_results": {"notes": ["The remaining notes are on the crystal's structure and ground state.", "Its Eu has a moment of about 6 μB, which marks it as trivalent, or nearly so. The real trivalent ion has no moment in its ground state, since its orbital moment, which is left out here, cancels its spin. r²SCAN also puts its one empty majority-spin 4f level at or just above the Fermi level, which closes any real gap or makes it far too narrow.", "The magnetic order is undecided, since the states that were compared may fill their orbitals differently.", "In its magnetic order, a distortion strains the crystal by up to 0.4% and shifts atoms by up to 0.03 Å, which is averaged out in the structure that is given."]}, "run_times": {"this_property": ["Our DFT code, r²SCAN single point with Bader charges (48 atoms, 54 k-points, spin-polarised): 1.9 min on 16 vCPUs (AMD EPYC)."]}}